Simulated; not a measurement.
{"material": "amorphous SiO₂/largely crystalline HfO₂ with an oxide layer of 75% Be and 25% Mg", "family": "dipole layers between amorphous silica and largely crystalline hafnia", "design": {"dopant": "Be", "codopant": "Mg", "share": 25}, "added_cations_1e14_per_cm2": {"Be": 5.44, "Mg": 1.81}, "method": "Learned potentials made this structure. NEP89 quenched the two films, and PET-MAD relaxed them, and then, with every mass set to 25 u, melted the middle of the stack at 5000 K, held it at 3200 K for 4.5 ps, cooled it to 1400 K in 9 ps and then to 100 K, and relaxed it. r²SCAN at 500 eV (PAW, Γ point, dipole correction) then relaxed it for up to 12 steps, towards 0.12 eV/Å. Atoms tagged 0 stayed where the potentials put them, and those tagged 2 moved as one body. The undoped stacks' and crystalline oxides' values were calculated beforehand in the DFT code, with the same PAW files. A threshold shift is the vacuum step of a blank, which is the same stack with a layer of HfO₂, less this stack's.", "check_against_measurements": "This method missed its check: for six elements, differences between mean shifts were 0.32 V off, where 0.25 was allowed and predicting no change gives 0.44. That supports a large change's direction, and not its size. The other quantities are unchecked. No measured shift was compared for Be.", "limits": "There is no silicon channel, gate metal or fixed charge, and the layer was put at the interface by hand. The potentials have no explicit long-range electrostatics. PET-MAD's energies favour large dipoles more than r²SCAN's do, so it probably exaggerates differences between layers. The slab's free faces can set its gap. The melt's height is fixed by an assumed volume for each oxide, which the added thickness mostly repeats.", "note": "This is one small glass. Its step scatters from glass to glass by 0.6 to 1.2 V, depending on the layer, so only the mean of many is a prediction. A state's shares are as the DFT code divides it among the atoms, and another division would give other shares.", "zero_of_the_shifts": "The blank only adds HfO₂ to HfO₂, which should shift nothing, yet its vacuum step lies 0.26 ± 0.05 V from that of the stack with no layer, for an unknown cause. So the zero of these shifts is unsure by about that much, and those from the blank were mostly more negative than the measured ones.", "threshold_shift_of_all_cells_V": {"mean": 0.016, "standard_error": 0.08, "cells": 127, "mean_from_the_stack_with_no_layer": 0.277}, "r2SCAN": {"vacuum_step_hafnia_less_silica_eV": -2.02, "slab_gap_eV": 3.711, "highest_filled_state_shares": {"O": 0.94, "Si": 0.0, "Hf": 0.01, "Be": 0.03, "Mg": 0.01}, "lowest_empty_state_shares": {"O": 0.49, "Si": 0.01, "Hf": 0.5, "Be": 0.0, "Mg": 0.0}, "threshold_shift_V": 0.559, "largest_force_left_eV_per_angstrom": 0.077, "dopants": {"Be": {"effective_coordination_number": 3.23, "oxygen_bond_angstrom": 1.592, "share_of_its_oxygens_on_Si": 0.81, "share_of_its_oxygens_on_Hf": 0.31}, "Mg": {"effective_coordination_number": 3.68, "oxygen_bond_angstrom": 2.015, "share_of_its_oxygens_on_Si": 0.5, "share_of_its_oxygens_on_Hf": 0.62}}, "Si_O_Si_bridges": 39, "oxygens_on_one_Si": 18, "O_O_bonds": 0}, "structure_from_the_learned_potentials": {"cell_angstrom": [10.5, 10.5, 28.0], "elements": "O Si O O O O O O O O O O O Si Si Si O O Si Si O O O O Si Si O Si Si O Si O Si O O O O Si O Si Si O O O Si O O O O O Si O O O O O O O Si O Si O Si O O Si Si Si Si O O O Hf O O Hf Hf O O O O O O O O O O O O Hf O O O Hf O Hf O O O O O O Hf O Hf O O Hf Hf Hf O O Hf O O O Hf Hf O O O O Hf O Hf Hf O Hf O Hf O Hf O O Hf Hf O O O Hf O O O Hf Be O Mg O O Be O Mg O Be Be Be O O Be O", "tags": "0110011100010000110011011111000110010011100000101001011000011110001100111112112222211121222111121121222111221121222211221121212211222112221112121111111111111111", "positions_angstrom": [[9.02, 7.674, 6.266], [7.998, 0.114, 12.162], [3.316, 7.434, 10.862], [6.569, 7.898, 8.876], [5.704, 0.952, 7.918], [5.472, 8.469, 12.011], [0.155, 2.059, 14.666], [2.598, 1.563, 10.112], [7.184, 9.766, 6.328], [5.627, 4.313, 5.7], [6.888, 3.154, 7.585], [9.081, 3.242, 12.993], [9.786, 10.264, 6.226], [10.114, 6.482, 6.604], [3.222, 9.884, 6.546], [6.782, 3.162, 5.957], [9.489, 0.731, 12.596], [7.56, 9.753, 13.486], [4.653, 4.762, 6.966], [9.652, 3.538, 6.241], [5.576, 6.086, 10.565], [0.816, 10.098, 14.461], [3.261, 10.345, 8.098], [5.626, 2.456, 10.007], [4.439, 5.899, 14.363], [2.026, 7.82, 9.977], [1.845, 9.437, 9.94], [7.224, 5.664, 15.402], [9.175, 4.836, 8.863], [6.327, 1.685, 5.466], [5.993, 0.391, 6.394], [7.857, 9.782, 10.761], [2.212, 10.094, 15.34], [0.166, 2.249, 6.099], [3.303, 5.57, 6.541], [9.736, 5.95, 12.576], [5.41, 5.811, 7.932], [2.508, 6.942, 6.958], [4.683, 0.893, 12.293], [1.841, 2.241, 11.425], [7.966, 8.594, 9.65], [2.224, 7.022, 8.551], [3.272, 8.268, 6.466], [9.987, 6.098, 8.196], [8.67, 9.215, 6.757], [1.891, 0.118, 5.925], [8.746, 7.413, 10.462], [4.352, 3.371, 7.802], [5.223, 3.476, 12.34], [10.084, 5.055, 5.794], [0.534, 0.724, 6.628], [9.825, 4.884, 10.332], [1.067, 7.062, 6.247], [5.801, 5.134, 14.858], [3.396, 4.661, 14.376], [8.748, 9.251, 8.378], [8.274, 3.358, 5.385], [9.363, 3.619, 7.824], [5.638, 2.512, 8.391], [3.677, 2.272, 14.23], [5.618, 2.05, 11.615], [0.309, 2.419, 11.035], [9.906, 6.389, 11.019], [4.597, 10.316, 5.826], [0.81, 0.624, 8.258], [6.348, 6.304, 9.132], [8.654, 4.826, 13.057], [4.743, 7.196, 11.516], [2.168, 0.381, 9.148], [7.698, 5.417, 9.127], [2.647, 3.496, 11.954], [0.791, 7.148, 10.768], [9.118, 9.809, 15.046], [8.405, 9.099, 16.879], [7.309, 8.899, 19.039], [2.025, 0.837, 22.183], [2.161, 10.403, 18.413], [10.129, 8.056, 15.365], [3.774, 7.236, 22.614], [3.774, 10.042, 22.555], [7.273, 10.044, 22.563], [7.276, 1.986, 22.613], [3.775, 4.793, 22.56], [1.897, 3.463, 16.849], [7.235, 3.706, 19.008], [3.774, 3.701, 19.037], [9.014, 4.84, 20.607], [3.625, 8.772, 18.907], [9.023, 7.561, 20.799], [9.024, 0.839, 22.185], [5.523, 10.088, 20.601], [1.917, 1.111, 12.656], [3.819, 5.218, 17.073], [5.53, 10.242, 18.514], [0.505, 1.119, 18.603], [2.025, 6.087, 22.187], [4.056, 7.204, 15.195], [5.468, 6.624, 18.251], [9.013, 10.088, 20.601], [7.217, 0.85, 18.112], [7.272, 4.795, 22.568], [5.523, 4.839, 20.606], [5.526, 0.838, 22.186], [2.177, 0.897, 16.378], [5.48, 4.567, 18.312], [8.134, 1.355, 15.062], [3.774, 1.984, 22.613], [0.275, 3.424, 21.087], [2.139, 4.725, 18.427], [0.199, 7.733, 17.165], [2.022, 4.835, 20.604], [9.116, 3.133, 17.051], [3.776, 8.673, 21.084], [2.025, 2.309, 20.795], [5.525, 7.56, 20.801], [2.022, 10.084, 20.6], [3.838, 7.43, 17.214], [8.921, 4.613, 18.39], [0.272, 10.043, 22.552], [0.275, 7.236, 22.613], [3.895, 0.838, 18.446], [0.292, 4.015, 18.915], [0.275, 8.672, 21.083], [3.5, 10.134, 14.35], [7.274, 3.429, 21.09], [9.011, 10.352, 18.427], [7.276, 7.237, 22.615], [3.775, 3.424, 21.087], [0.214, 8.976, 18.778], [3.692, 3.276, 15.891], [0.276, 1.984, 22.612], [9.023, 6.09, 22.19], [5.527, 2.311, 20.801], [7.248, 5.274, 17.021], [7.149, 7.568, 17.434], [5.526, 6.088, 22.191], [9.025, 2.312, 20.799], [0.273, 4.794, 22.558], [2.197, 8.957, 16.601], [0.339, 2.109, 16.7], [5.47, 8.867, 17.037], [2.024, 7.558, 20.797], [7.295, 5.109, 12.314], [7.274, 8.678, 21.087], [5.844, 4.9, 12.052], [4.699, 6.071, 12.751], [5.363, 9.754, 13.361], [1.813, 6.611, 17.743], [8.486, 4.989, 14.693], [3.654, 3.499, 13.1], [9.947, 0.283, 16.637], [7.324, 2.207, 16.643], [9.204, 6.584, 17.899], [0.695, 0.928, 13.612], [9.127, 2.21, 14.261], [9.698, 2.239, 11.974], [5.467, 3.055, 16.824], [7.201, 7.264, 15.447], [3.408, 0.977, 13.332], [7.131, 1.481, 11.896]]}, "structure_after_r2SCAN": {"cell_angstrom": [10.5, 10.5, 28.0], "elements": "O Si O O O O O O O O O O O Si Si Si O O Si Si O O O O Si Si O Si Si O Si O Si O O O O Si O Si Si O O O Si O O O O O Si O O O O O O O Si O Si O Si O O Si Si Si Si O O O Hf O O Hf Hf O O O O O O O O O O O O Hf O O O Hf O Hf O O O O O O Hf O Hf O O Hf Hf Hf O O Hf O O O Hf Hf O O O O Hf O Hf Hf O Hf O Hf O Hf O O Hf Hf O O O Hf O O O Hf Be O Mg O O Be O Mg O Be Be Be O O Be O", "tags": "0110011100010000110011011111000110010011100000101001011000011110001100111112112222211121222111121121222111221121222211221121212211222112221112121111111111111111", "positions_angstrom": [[9.02, 7.674, 6.266], [7.996, 0.194, 12.072], [3.304, 7.485, 10.842], [6.569, 7.898, 8.876], [5.704, 0.952, 7.918], [5.502, 8.52, 11.913], [0.127, 2.168, 14.504], [2.627, 1.603, 10.049], [7.184, 9.766, 6.328], [5.627, 4.313, 5.7], [6.888, 3.154, 7.585], [9.053, 3.323, 12.849], [9.786, 10.264, 6.226], [10.114, 6.482, 6.604], [3.222, 9.884, 6.546], [6.782, 3.162, 5.957], [9.498, 0.81, 12.468], [7.566, 9.829, 13.392], [4.653, 4.762, 6.966], [9.652, 3.538, 6.241], [5.545, 6.1, 10.541], [0.79, 10.211, 14.325], [3.261, 10.345, 8.098], [5.641, 2.513, 9.992], [4.369, 5.984, 14.282], [2.014, 7.843, 9.954], [1.835, 9.459, 9.948], [7.17, 5.77, 15.266], [9.175, 4.836, 8.863], [6.327, 1.685, 5.466], [5.993, 0.391, 6.394], [7.82, 9.851, 10.694], [2.179, 10.224, 15.204], [0.166, 2.249, 6.099], [3.303, 5.57, 6.541], [9.72, 6.032, 12.565], [5.41, 5.811, 7.932], [2.508, 6.942, 6.958], [4.691, 0.957, 12.225], [1.855, 2.33, 11.319], [7.942, 8.618, 9.634], [2.224, 7.022, 8.551], [3.272, 8.268, 6.466], [9.987, 6.098, 8.196], [8.67, 9.215, 6.757], [1.891, 0.118, 5.925], [8.721, 7.46, 10.473], [4.352, 3.371, 7.802], [5.223, 3.556, 12.296], [10.084, 5.055, 5.794], [0.534, 0.724, 6.628], [9.81, 4.921, 10.341], [1.067, 7.062, 6.247], [5.732, 5.236, 14.782], [3.333, 4.745, 14.28], [8.748, 9.251, 8.378], [8.274, 3.358, 5.385], [9.363, 3.619, 7.824], [5.638, 2.512, 8.391], [3.68, 2.363, 14.123], [5.625, 2.128, 11.586], [0.323, 2.497, 10.921], [9.891, 6.44, 11.0], [4.597, 10.316, 5.826], [0.81, 0.624, 8.258], [6.348, 6.304, 9.132], [8.623, 4.897, 12.966], [4.735, 7.253, 11.459], [2.168, 0.381, 9.148], [7.698, 5.417, 9.127], [2.658, 3.589, 11.841], [0.775, 7.188, 10.746], [9.148, 9.902, 14.881], [8.426, 9.207, 16.725], [7.256, 9.05, 18.861], [1.981, 1.022, 22.007], [2.118, 10.562, 18.25], [10.126, 8.15, 15.205], [3.73, 7.42, 22.439], [3.73, 10.227, 22.38], [7.229, 10.229, 22.387], [7.232, 2.171, 22.438], [3.731, 4.978, 22.385], [1.828, 3.612, 16.692], [7.193, 3.864, 18.85], [3.723, 3.856, 18.866], [8.97, 5.025, 20.431], [3.599, 8.938, 18.741], [8.979, 7.746, 20.624], [8.98, 1.024, 22.01], [5.479, 10.273, 20.426], [1.922, 1.21, 12.558], [3.772, 5.36, 16.922], [5.497, 10.398, 18.328], [0.464, 1.279, 18.438], [1.981, 6.272, 22.012], [4.004, 7.327, 15.063], [5.428, 6.781, 18.082], [8.969, 10.273, 20.425], [7.189, 0.986, 17.92], [7.228, 4.98, 22.393], [5.479, 5.024, 20.43], [5.482, 1.023, 22.011], [2.15, 1.051, 16.215], [5.438, 4.718, 18.15], [8.118, 1.467, 14.914], [3.73, 2.168, 22.437], [0.231, 3.609, 20.912], [2.084, 4.874, 18.254], [0.155, 7.879, 17.022], [1.978, 5.02, 20.429], [9.071, 3.273, 16.893], [3.732, 8.858, 20.908], [1.981, 2.494, 20.62], [5.481, 7.745, 20.626], [1.978, 10.269, 20.424], [3.795, 7.57, 17.064], [8.878, 4.757, 18.226], [0.228, 10.228, 22.377], [0.231, 7.42, 22.437], [3.859, 0.99, 18.264], [0.245, 4.164, 18.756], [0.231, 8.857, 20.907], [3.479, 10.231, 14.239], [7.23, 3.614, 20.914], [8.984, 10.506, 18.253], [7.232, 7.422, 22.44], [3.731, 3.609, 20.911], [0.179, 9.132, 18.64], [3.645, 3.353, 15.781], [0.232, 2.169, 22.436], [8.979, 6.274, 22.015], [5.483, 2.496, 20.625], [7.203, 5.426, 16.89], [7.112, 7.722, 17.251], [5.482, 6.273, 22.015], [8.981, 2.497, 20.623], [0.229, 4.978, 22.382], [2.148, 9.11, 16.468], [0.286, 2.254, 16.529], [5.444, 9.02, 16.852], [1.98, 7.743, 20.622], [7.273, 5.213, 12.227], [7.23, 8.863, 20.911], [5.822, 4.984, 11.971], [4.674, 6.15, 12.691], [5.346, 9.81, 13.262], [1.771, 6.762, 17.595], [8.41, 5.018, 14.6], [3.646, 3.588, 13.002], [9.945, 0.402, 16.478], [7.284, 2.348, 16.446], [9.172, 6.721, 17.744], [0.669, 1.03, 13.465], [9.097, 2.308, 14.111], [9.691, 2.326, 11.834], [5.438, 3.187, 16.69], [7.169, 7.372, 15.27], [3.407, 1.068, 13.231], [7.139, 1.565, 11.852]]}, "run_times": ["melt and quench of 2 cells with the learned potential PET-MAD, 64 runs (160 atoms): 1,995 to 9,053 s each on 4 vCPUs (AMD EPYC, Intel Xeon).", "r²SCAN relaxation, 128 runs (160 atoms): 138 to 1,126 s each on 16 vCPUs (AMD EPYC, Intel Xeon).", "HSE06 single point, 4 runs (160 atoms): 583 to 738 s each on 16 vCPUs (Intel Xeon)."]}